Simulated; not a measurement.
{"formula": "Mn3Sb(PO4)4", "space_group": "Pm", "property": "relaxed structure and formation energy", "method": {"name": "r²SCAN+U (U = 1.7 eV on Mn)", "program": "dft", "known_error": "On oxides and halides with a U in our tests, it missed measured formation enthalpies by 0.03 eV per atom and volumes by 1% on average. Its competing phases and elements may have used any of our builds. Put on one zero, their energies agreed within 0.13 meV per atom in nine of ten, but about one magnetic run in fifty ended in another state."}, "notes": ["The values with spin–orbit coupling rest on a further run, with no atom moved and the spins started along c. All the others leave it out.", "The hull is built from a list of measured and predicted phases of these elements, in the same method. Most of those were relaxed by a learned potential and then loosely by DFT, which in a few left the potential's cell as it was.", "The energies of the metals with a U, and of O₂, F₂ and Cl₂, each have a shift that is fitted to measured formation enthalpies.", "A label such as Mn1 counts that element's sites, in the structure's order.", "The formation energy is relative to Mn's fitted energy, rhombohedral Sb, black P (measured enthalpies usually start from red P or else from white P, which lies higher) and O₂'s fitted energy.", "Its gap is called direct or indirect in the zone of the magnetic cell, which is twice as large as the crystal's primitive cell and folds its bands.", "In our tests on oxides of divalent Mn or Ni, the gap in r²SCAN with a U was mostly too narrow, by up to 1.8 eV.", "r²SCAN+U can choose the wrong magnetic order, or give one to a crystal that really has none."], "caution": "Some of these results are doubtful; see the notes after them.", "structure": {"cell": {"a": 4.871, "b": 5.96, "c": 9.88, "beta": 89.39}, "sites": [["Mn", "1a", 0, 0, 0], ["Mn", "1a", 0.3376, 0, 0.5055], ["Mn", "1b", 0.5001, 0.5, 0.949], ["Sb", "1b", 0.8454, 0.5, 0.4316], ["P", "1a", 0.5473, 0, 0.821], ["P", "1a", 0.8225, 0, 0.3007], ["P", "1b", 0.0312, 0.5, 0.1299], ["P", "1b", 0.2633, 0.5, 0.6246], ["O", "1a", 0.1217, 0, 0.33], ["O", "1a", 0.2339, 0, 0.8508], ["O", "1a", 0.573, 0, 0.667], ["O", "1a", 0.749, 0, 0.1534], ["O", "1b", 0.1175, 0.5, 0.2881], ["O", "1b", 0.2457, 0.5, 0.7726], ["O", "1b", 0.5686, 0.5, 0.5759], ["O", "1b", 0.7239, 0.5, 0.1318], ["O", "2c", 0.1699, 0.2953, 0.0642], ["O", "2c", 0.1032, 0.305, 0.5496], ["O", "2c", 0.6935, 0.2021, 0.8861], ["O", "2c", 0.6721, 0.2058, 0.3765]], "relaxed_in": "r²SCAN+U (U = 1.7 eV on Mn)", "before_relaxation": {"source": "a calculated one from the Materials Project", "space_group": "Pm", "cell": {"a": 5.041, "b": 6.154, "c": 10.066, "beta": 91.14}, "sites": [["Mn", "1a", 0, 0, 0], ["Mn", "1a", 0.3381, 0, 0.5043], ["Mn", "1b", 0.4991, 0.5, 0.9267], ["Sb", "1b", 0.8637, 0.5, 0.4286], ["P", "1a", 0.4967, 0, 0.8187], ["P", "1a", 0.8101, 0, 0.3075], ["P", "1b", 0.0191, 0.5, 0.1028], ["P", "1b", 0.3246, 0.5, 0.6256], ["O", "1a", 0.1038, 0, 0.3459], ["O", "1a", 0.1931, 0, 0.838], ["O", "1a", 0.5481, 0, 0.6687], ["O", "1a", 0.7797, 0, 0.156], ["O", "1b", 0.0983, 0.5, 0.2522], ["O", "1b", 0.2616, 0.5, 0.7731], ["O", "1b", 0.6252, 0.5, 0.6062], ["O", "1b", 0.7146, 0.5, 0.088], ["O", "2c", 0.1487, 0.3016, 0.0331], ["O", "2c", 0.1818, 0.3051, 0.551], ["O", "2c", 0.6372, 0.198, 0.8866], ["O", "2c", 0.657, 0.1952, 0.3731]]}}, "values": {"formation_energy_eV_per_atom": -2.232, "energy_above_hull_meV_per_atom": 77, "band_gap_eV": 0.37, "gap_is_direct": false, "least_direct_gap_eV": 0.43, "density_g_per_cm3": 3.86, "volume_Å3_per_atom": 11.95, "magnetic_order": "antiferromagnetic", "kind_of_order_is_decided_in_this_method": true, "net_moment_μB_per_formula_unit": 0.0, "formation_energy_with_spin_orbit_eV_per_atom": -2.23, "band_gap_with_spin_orbit_eV": 0.37, "dimensions_of_bonding": 3, "is_polar": true, "nearest_neighbours_Å": {"P–O": 1.46, "Mn–O": 1.85, "Sb–O": 1.93}, "neighbours": {"Mn1": "6 O at 1.85 to 2.23 Å [MnO₆ octahedron, uneven bonds, angles 65 to 118°]", "Mn2 and Mn3": "6 O at 1.97 to 2.40 Å [MnO₆ octahedron, uneven bonds, angles 62 to 115°]", "Sb": "6 O at 1.93 to 2.08 Å [SbO₆ octahedron, angles 68 to 120°]", "P1, P2, P3 and P4": "4 O at 1.46 to 1.62 Å", "O1, O2, O3 and O4": "1 P at 1.49 to 1.55 Å and 1 Mn at 1.85 to 2.04 Å (P–O–Mn 127 to 140°)", "O5 and O7": "1 P at 1.56 to 1.62 Å and 1 Sb at 1.93 to 1.95 Å (P–O–Sb 122 to 151°)", "O6 and O8": "1 P at 1.46 to 1.50 Å and 1 Mn at 2.12 to 2.15 Å (P–O–Mn 121 to 141°)", "O9": "1 P at 1.54 Å and 2 Mn at 2.05 and 2.31 Å", "O10 and O12": "1 P at 1.59 to 1.61 Å, 1 Sb at 2.02 to 2.08 Å and 1 Mn at 2.19 to 2.40 Å", "O11": "1 P at 1.54 Å and 2 Mn at 2.10 and 2.23 Å"}, "shortest_distances_of_other_pairs_Å": {"Mn–Mn": 3.88, "Mn–Sb": 3.9}, "lowest_mixture_of_other_formulas": [{"formula": "Mn2P2O7", "space_group": "C2/m", "share_of_atoms": 0.458, "formation_energy_eV_per_atom": -2.459}, {"formula": "SbO(PO4)", "space_group": "C2/c", "share_of_atoms": 0.292, "formation_energy_eV_per_atom": -2.045, "structure_is_from": "the Materials Project"}, {"formula": "MnPO4", "space_group": "P2_1/c", "share_of_atoms": 0.25, "formation_energy_eV_per_atom": -2.34, "structure_is_by_analogy": true}], "energy_above_that_mixture_meV_per_atom": 77}, "notes_on_the_results": {"notes": ["DFT reaches this structure both by itself and after a learned potential has taken the relaxation's first steps. No distortion of lower symmetry was looked for, except any that an order of spins or orbitals brings, so the crystal may be unstable against one.", "The crystal's relaxation moved far from the starting structure.", "Through their 6 O, Mn1 and Mn3 each share an edge with 1 P, and corners with 4 Mn (Mn–O–Mn 126 to 127°) and 4 P. Through its 6 O, Mn2 shares an edge with 1 P, and corners with 4 Sb and 4 P. Through its 6 O, Sb shares an edge with 1 P, and corners with 4 Mn and 4 P. Through its 4 O, each P shares edges with 0 to 1 Mn and 0 to 1 Sb, and corners with 2 to 4 Mn and 0 to 2 Sb.", "No other structure of this formula was found to lie lower.", "Occupations of the d shells' natural orbitals, out of 1 for each spin, with U = 1.7 eV on Mn: Mn1, majority 1.00 × 2, 0.99 × 2, 0.44 and minority 0.21, 0.12, 0.08, 0.06 × 2; Mn2, majority 1.00 × 3, 0.99, 0.96 and minority 0.10, 0.05, 0.04, 0.03, 0.02; Mn3, majority 1.00 × 2, 0.99 × 2, 0.98 and minority 0.08, 0.07, 0.03, 0.02 × 2.", "The electrons with a U may settle in several states, and this is the lowest that a search found in this cell."]}, "run_times": {"relaxation_and_ground_state": ["The learned potential PET-OMat, first guess at the structure, which DFT may not use (24 atoms): 19 s on 4 vCPUs (AMD EPYC).", "r²SCAN+U single point, 38 runs (spin-polarised): from 12 s (24 atoms, 36 k-points) to 2.6 min (48 atoms, 48 k-points, light settings) on 16 vCPUs, summing to 34 min.", "r²SCAN+U single point, 2 runs (48 atoms, 8 k-points, spin-polarised, light settings): 69 to 87 s each on 4 vCPUs (Intel Xeon).", "r²SCAN+U search for the lowest filling of the orbitals, 3 runs (spin-polarised, light settings): from 74 s (24 atoms, 8 k-points) to 1.8 min (24 atoms, 12 k-points) on 4 vCPUs (Intel Xeon), summing to 4.5 min.", "r²SCAN+U relaxation, 4 runs (spin-polarised): from 35 s (24 atoms, 72 k-points, 7 steps) to 2.5 min (24 atoms, 120 k-points, 15 steps) on 16 vCPUs, summing to 6.2 min.", "r²SCAN+U single point with band energies, 3 runs (48 atoms, spin-polarised): from 29 s (24 k-points, bands at 12 k-points) to 5.2 min (160 k-points, bands at 65 k-points) on 16 vCPUs, summing to 7.1 min.", "r²SCAN+U+SOC single point with band energies (48 atoms, 24 k-points, bands at 12 k-points): 1.7 min on 16 vCPUs (AMD EPYC).", "Together these used 14 vCPU-hours."]}}